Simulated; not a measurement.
{"formula": "Cd7ZnTe8", "space_group": "F-43m", "property": "barrier to an atom's migration", "of": {"atom": "Te", "mechanism": "interstitial", "path": "the easiest that leads in all three directions"}, "method": {"name": "r²SCAN+rVV10 in a supercell, on paths from nudged elastic bands in the learned potential PET-MAD", "program": "The DFT code, with UPET 0.3.1 and ASE 3.30 for the paths", "known_error": "For insulators' own interstitials we have compared only four barriers with measurements, and plain r²SCAN was 0.2 to 0.4 eV too low for F in three fluorites, and 0.06 for Ag in AgBr."}, "notes": ["The barrier is the least energy, above the lowest form of one isolated interstitial, at which the hops that were found join into one network in three directions. The energy to make the interstitial, its binding to other defects, and zero-point motion are left out.", "The supercell has 64 atoms and repeats every 12.9 Å, with the crystal's lattice held. The supercell is neutral, but its interstitial may pass charge to the crystal's bands, and a real one may be charged.", "The potential's own values, the hops' lengths, the neighbours at the saddle and the size corrections come from structures that the learned potential PET-MAD relaxed and DFT didn't. The potential was trained on r²SCAN.", "Each energy has its own size correction, for the strain between the defect and its periodic copies, which the potential finds in a cell of 256 atoms.", "For such a defect a potential can be much farther from DFT than for a simple ion in a salt.", "An element's sites are numbered in the order in which the structure lists them.", "Fixed settings of the search for hops, unless a run says otherwise: BFGS relaxes the defect's forms to 0.015 eV/Å or for 150 steps, whichever comes first. A band starts with 5 to 9 images between its ends, and has springs of 1 eV/Å² and the improved tangent. FIRE moves it to 0.3 eV/Å or for 25 steps, and then, with its top image climbing and looser limits for the others, to 0.04 eV/Å or for 80 steps. A band that passes a resting place is split there. A top image that hasn't settled is then moved on its own, by BFGS. A hop is given up if its ends relax to other places, if over 0.12 eV/Å is left on its top image, or if an atom jumps over 2.2 Å between images. In a larger cell BFGS relaxes each form and saddle to 0.01 eV/Å or for 110 steps, with a saddle kept from moving along its band. Any band still running 120 minutes into the search is stopped, and so is any relaxation at 180 minutes.", "Fixed settings of DFT's correction of a hop: it takes up to 10 quasi-Newton steps, which start from the potential's force constants and move no atom over 0.2 Å. They end once the next is predicted to change the energy by under 0.02 eV, or 0.06 after the last that is allowed, and that change is added. A saddle whose first forces reach 0.15 eV/Å (rms) is also tested by a step off it, if any step is left.", "The values leave out spin–orbit coupling.", "The remaining notes are on the crystal's structure and ground state.", "Without spin–orbit coupling, a narrow gap in r²SCAN+rVV10 of a compound of Sb, Te, Hg or Tl can be too wide as well as too narrow.", "With spin–orbit coupling a gap in r²SCAN+rVV10 is usually too narrow, so it needn't be nearer the real one than the gap without."], "caution": "Some of these results are doubtful; see the notes after them.", "structure": {"cell": {"a": 12.924}, "sites": [["Cd", "4a", 0, 0, 0], ["Cd", "24g", 0.0015, 0.25, 0.25], ["Zn", "4b", 0.5, 0.5, 0.5], ["Te", "16e", 0.3804, 0.3804, 0.3804], ["Te", "16e", 0.8749, 0.8749, 0.8749]], "relaxed_in": "r²SCAN+rVV10", "starting_structure": "an ordered model of a disordered alloy, made by putting other elements into a structure from the Materials Project or the Crystallography Open Database and relaxing it with the learned potential PET-OMat"}, "values": {"barrier_in_all_three_directions_eV": 0.34, "hops_calculated_in_DFT": [{"between": "form A and form A", "length_Å": 1.99, "direction": "along ⟨110⟩", "saddle_above_the_lowest_form_eV": 0.23}, {"between": "form A and form A", "atoms_move_by_Å": [2.01, 1.47, 1.47], "saddle_above_the_lowest_form_eV": 0.34}], "neighbours_of_the_atom_that_moves_farthest": {"at_the_limiting_saddle": "1 Cd at 2.66 Å and 2 Te at 2.98 Å", "nearest_other_atom_there": "Cd at 3.52 Å", "nearest_Cd_there_had_they_not_moved": "1.95 Å"}, "size_correction_in_the_barrier_eV": -0.01, "by_the_learned_potential_alone": {"barrier_in_all_three_directions_eV": 0.35, "energies_along_the_limiting_hop_without_size_correction_eV": [0.0, 0.12, 0.28, 0.36, 0.3, 0.12, 0.0], "limiting_hop_bows_by_Å": 0.2}}, "ground_state": {"method": "r²SCAN+rVV10", "program": "dft", "energy_above_hull_meV_per_atom": 7, "magnetic_order": "none"}, "notes_on_the_results": {"notes": ["As the potential relaxes it, without DFT, the interstitial can rest in several forms. Form A is a pair of Te atoms 2.79 Å apart, in place of one on a site of Te1. Form B, which is 0.30 eV higher, is a pair of Te atoms 2.71 Å apart, in place of one on a site of Te1. Form C, which is 0.42 eV higher, is a pair of Te atoms 2.79 Å apart, in place of one on a site of Te2. Form D, which is 0.45 eV higher, is a pair of Te atoms 2.78 Å apart, in place of one on a site of Te2.", "For the interstitial and the saddle, DFT's energy is that of a structure which the potential relaxed and DFT didn't, since DFT's forces on it were already small. The path also needs 1 other kind of hop, with a lower saddle, which this calculation left to the potential.", "The interstitial and the saddle were both started with a spin, and ended with none.", "On the potential's interstitial and saddle, r²SCAN+rVV10 found forces of 0.04 eV/Å (rms), so small that the energy to be gained by relaxing was only estimated.", "The easiest path takes 0.34 eV, by a calculation that rests partly on structures which only the potential relaxed.", "In the supercell the potential has 0.36 eV for the saddle that limits its own easiest path, and on the same structures, with no atom moved, a second potential, PET-OMat, has 0.28 eV.", "The search follows a limited number of forms and hops, and can miss a lower path. Of 40 candidate hops, 9 were followed to a saddle, and 3 of those proved to be several hops in a row.", "The remaining notes are on the crystal's structure and ground state.", "The ground state's band edges weren't searched for again with spin–orbit coupling, so its gap with that may be too wide."]}, "run_times": {"this_property": ["The learned potential PET-MAD, relaxations and nudged elastic bands for an interstitial's hops (65 atoms, at least 9 paths, minima and saddles relaxed again with 257 atoms): 11 min on 16 vCPUs (Intel Xeon).", "The learned potential PET-MAD, finite-difference Hessian to precondition DFT's steps, 3 runs (65 atoms): 40 to 58 s each on 4 vCPUs, summing to 2.4 min.", "r²SCAN+rVV10 single point, 4 runs (65 atoms, 1 k-point, spin-polarised): 32 to 41 s each on 16 vCPUs (AMD EPYC), summing to 2.4 min.", "Together these used 3.6 vCPU-hours."]}}